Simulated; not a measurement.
{"material": "amorphous SiO₂/largely crystalline HfO₂ with an oxide layer of 75% Ge and 25% Th", "family": "dipole layers between amorphous silica and largely crystalline hafnia", "design": {"dopant": "Ge", "codopant": "Th", "share": 25}, "added_cations_1e14_per_cm2": {"Ge": 5.44, "Th": 1.81}, "method": "Learned potentials made this structure. NEP89 quenched the two films, and PET-MAD relaxed them, and then, with every mass set to 25 u, melted the middle of the stack at 5000 K, held it at 3200 K for 4.5 ps, cooled it to 1400 K in 9 ps and then to 100 K, and relaxed it. r²SCAN at 500 eV (PAW, Γ point, dipole correction) then relaxed it for up to 12 steps, towards 0.12 eV/Å. Atoms tagged 0 stayed where the potentials put them, and those tagged 2 moved as one body. The undoped stacks' and crystalline oxides' values were calculated beforehand in the DFT code, with the same PAW files. A threshold shift is the vacuum step of a blank, which is the same stack with a layer of HfO₂, less this stack's.", "check_against_measurements": "This method missed its check: for six elements, differences between mean shifts were 0.32 V off, where 0.25 was allowed and predicting no change gives 0.44. That supports a large change's direction, and not its size. The other quantities are unchecked. No measured shift was compared for Ge. No measured shift was compared for Th.", "limits": "There is no silicon channel, gate metal or fixed charge, and the layer was put at the interface by hand. The potentials have no explicit long-range electrostatics. PET-MAD's energies favour large dipoles more than r²SCAN's do, so it probably exaggerates differences between layers. The slab's free faces can set its gap. The melt's height is fixed by an assumed volume for each oxide, which the added thickness mostly repeats.", "note": "This is one small glass. Its step scatters from glass to glass by 0.6 to 1.2 V, depending on the layer, so only the mean of many is a prediction. A state's shares are as the DFT code divides it among the atoms, and another division would give other shares.", "zero_of_the_shifts": "The blank only adds HfO₂ to HfO₂, which should shift nothing, yet its vacuum step lies 0.26 ± 0.05 V from that of the stack with no layer, for an unknown cause. So the zero of these shifts is unsure by about that much, and those from the blank were mostly more negative than the measured ones. This layer's mean shift is negative from the blank and positive from the stack with no layer, so the calculation doesn't show which way it moves a threshold.", "threshold_shift_of_all_cells_V": {"mean": -0.106, "standard_error": 0.07, "cells": 124, "mean_from_the_stack_with_no_layer": 0.166}, "r2SCAN": {"vacuum_step_hafnia_less_silica_eV": -0.407, "slab_gap_eV": 3.947, "highest_filled_state_shares": {"O": 0.95, "Si": 0.0, "Hf": 0.05, "Ge": 0.0, "Th": 0.0}, "lowest_empty_state_shares": {"O": 0.62, "Si": 0.05, "Hf": 0.1, "Ge": 0.19, "Th": 0.05}, "threshold_shift_V": -0.477, "largest_force_left_eV_per_angstrom": 0.1, "dopants": {"Ge": {"effective_coordination_number": 4.08, "oxygen_bond_angstrom": 1.762, "share_of_its_oxygens_on_Si": 0.15, "share_of_its_oxygens_on_Hf": 0.55}, "Th": {"effective_coordination_number": 5.19, "oxygen_bond_angstrom": 2.31, "share_of_its_oxygens_on_Si": 0.25, "share_of_its_oxygens_on_Hf": 0.58}}, "Si_O_Si_bridges": 46, "oxygens_on_one_Si": 4, "O_O_bonds": 0}, "structure_from_the_learned_potentials": {"cell_angstrom": [10.5, 10.5, 29.0], "elements": "O Si O O O O Si O O O Si O O Si O O Si Si Si O O Si O O O Si Si O Si O O O Si O O Si Si O O Si O Si O Si O O O O Si Si O O Si O O Si O O Si O O O O O O O Si O O O Si O O O Hf O O O O O Hf O O Hf O O Hf O O O Hf O O O Hf O O O Hf O Hf O O O O O O O O O O O Hf O O Hf Hf Hf O O Hf O O Hf Hf Hf Hf Hf Hf Hf O O O Hf Hf Hf O O O O O O Hf O Ge O Ge O Th O Th O O Ge Ge O O Ge O Ge O O O O O O O O", "tags": "010010001011001101110100101100110100100110001000000100100001011101101111112212221112112212212112212111222112122222112122222121222111111121111212111111111111111111111111", "positions_angstrom": [[7.891, 5.193, 6.199], [9.967, 9.395, 11.005], [6.822, 0.282, 7.929], [1.609, 0.13, 7.879], [1.763, 2.137, 10.134], [0.536, 1.276, 5.758], [8.693, 3.921, 6.863], [8.406, 7.182, 7.9], [3.579, 9.038, 11.742], [0.491, 7.145, 7.793], [8.857, 4.671, 9.969], [7.818, 1.75, 9.74], [2.058, 3.404, 5.249], [9.74, 7.282, 8.839], [9.679, 6.097, 9.991], [7.088, 8.862, 9.729], [4.563, 2.6, 8.138], [2.336, 8.066, 11.394], [3.992, 4.488, 12.85], [7.324, 4.882, 10.431], [5.439, 8.671, 7.632], [7.184, 8.574, 11.328], [3.94, 5.146, 5.11], [1.858, 6.798, 5.52], [2.569, 4.878, 9.449], [4.308, 0.776, 5.809], [9.341, 1.804, 10.247], [0.552, 3.837, 16.824], [6.03, 9.64, 8.783], [7.02, 7.79, 5.726], [6.17, 9.609, 12.047], [4.301, 0.97, 12.077], [7.302, 1.797, 8.195], [9.832, 8.757, 9.506], [4.41, 7.724, 5.364], [0.564, 7.515, 6.196], [6.035, 5.779, 10.818], [9.622, 7.086, 5.568], [4.414, 2.258, 5.06], [2.77, 3.479, 10.213], [0.981, 8.989, 11.4], [1.221, 1.483, 8.682], [6.127, 2.892, 8.235], [3.434, 6.524, 5.846], [9.771, 0.535, 11.178], [3.928, 3.719, 7.183], [5.436, 10.142, 5.452], [4.317, 1.161, 7.401], [8.194, 6.815, 6.32], [3.628, 3.622, 5.594], [8.135, 2.38, 6.911], [2.321, 8.59, 14.761], [0.884, 2.815, 6.178], [3.536, 6.479, 7.456], [10.136, 1.448, 8.88], [1.424, 10.497, 6.258], [8.848, 4.271, 8.424], [2.868, 0.084, 5.521], [5.616, 8.594, 6.015], [9.551, 3.372, 10.747], [0.703, 9.109, 5.939], [2.22, 6.958, 12.547], [2.832, 3.796, 11.836], [4.903, 10.223, 9.787], [10.112, 3.799, 6.09], [4.095, 2.767, 9.658], [3.439, 6.238, 9.069], [1.507, 2.741, 7.694], [4.991, 6.093, 9.601], [6.623, 7.084, 11.557], [4.751, 10.104, 11.414], [2.669, 7.403, 9.92], [3.515, 6.703, 16.132], [4.676, 5.542, 18.346], [10.046, 0.487, 22.41], [8.298, 9.871, 22.123], [6.976, 4.114, 14.102], [6.546, 9.549, 23.935], [8.297, 7.148, 21.931], [8.294, 1.898, 21.924], [1.434, 10.152, 19.65], [6.075, 1.392, 15.052], [8.846, 6.235, 14.73], [4.795, 8.402, 23.512], [10.362, 8.517, 19.514], [7.884, 8.238, 18.17], [1.295, 8.403, 23.516], [1.295, 4.625, 22.126], [9.477, 3.183, 19.217], [4.795, 9.872, 22.121], [8.295, 3.149, 23.51], [5.109, 0.518, 17.963], [8.296, 4.623, 22.124], [10.113, 0.598, 20.273], [8.106, 7.069, 19.861], [3.047, 1.856, 23.88], [3.05, 7.108, 23.888], [9.974, 5.973, 20.218], [6.546, 5.736, 22.415], [10.067, 8.777, 15.656], [4.846, 0.205, 15.991], [3.094, 0.653, 20.213], [4.793, 4.624, 22.124], [6.542, 7.108, 23.883], [6.545, 1.857, 23.878], [3.08, 6.024, 20.388], [3.069, 0.632, 15.31], [4.792, 7.149, 21.928], [8.308, 0.208, 18.253], [4.793, 1.898, 21.924], [10.042, 1.855, 23.883], [1.295, 9.873, 22.123], [3.045, 0.487, 22.409], [1.292, 7.151, 21.934], [9.657, 3.495, 14.308], [1.214, 10.116, 15.436], [8.297, 8.401, 23.514], [6.458, 4.65, 17.844], [3.044, 9.549, 23.936], [1.292, 1.9, 21.926], [4.794, 3.149, 23.51], [10.047, 9.548, 23.939], [10.043, 7.106, 23.892], [1.33, 6.917, 19.835], [10.045, 5.739, 22.418], [8.424, 1.679, 19.744], [1.294, 3.151, 23.512], [6.547, 0.486, 22.408], [3.044, 5.739, 22.416], [4.758, 7.016, 19.813], [5.154, 4.991, 11.904], [2.56, 8.485, 19.636], [6.53, 0.627, 20.238], [9.93, 4.795, 18.237], [6.521, 9.652, 18.77], [4.74, 1.875, 19.581], [6.545, 4.297, 23.938], [1.436, 5.449, 18.464], [6.433, 5.911, 20.298], [5.201, 3.68, 16.378], [5.383, 8.88, 15.613], [10.045, 4.296, 23.94], [9.641, 9.131, 17.73], [3.043, 4.297, 23.94], [0.298, 2.786, 15.439], [0.941, 0.301, 13.614], [8.424, 4.543, 14.992], [10.061, 6.916, 17.343], [2.481, 1.595, 13.098], [6.452, 8.405, 20.268], [2.924, 4.475, 17.035], [6.47, 2.962, 19.083], [4.459, 3.138, 13.659], [5.112, 7.37, 16.515], [2.541, 6.918, 14.358], [5.05, 8.212, 18.121], [8.252, 4.092, 16.67], [10.167, 6.98, 15.599], [1.048, 10.041, 17.686], [5.785, 3.09, 14.847], [8.717, 8.746, 11.837], [10.475, 1.184, 15.955], [3.525, 2.955, 18.511], [6.382, 6.229, 16.418], [8.089, 5.582, 18.566], [1.909, 3.037, 14.752], [3.553, 5.454, 14.034], [1.104, 6.133, 15.062]]}, "structure_after_r2SCAN": {"cell_angstrom": [10.5, 10.5, 29.0], "elements": "O Si O O O O Si O O O Si O O Si O O Si Si Si O O Si O O O Si Si O Si O O O Si O O Si Si O O Si O Si O Si O O O O Si Si O O Si O O Si O O Si O O O O O O O Si O O O Si O O O Hf O O O O O Hf O O Hf O O Hf O O O Hf O O O Hf O O O Hf O Hf O O O O O O O O O O O Hf O O Hf Hf Hf O O Hf O O Hf Hf Hf Hf Hf Hf Hf O O O Hf Hf Hf O O O O O O Hf O Ge O Ge O Th O Th O O Ge Ge O O Ge O Ge O O O O O O O O", "tags": "010010001011001101110100101100110100100110001000000100100001011101101111112212221112112212212112212111222112122222112122222121222111111121111212111111111111111111111111", "positions_angstrom": [[7.891, 5.193, 6.199], [9.965, 9.376, 11.01], [6.822, 0.282, 7.929], [1.609, 0.13, 7.879], [1.757, 2.096, 10.125], [0.536, 1.276, 5.758], [8.693, 3.921, 6.863], [8.406, 7.182, 7.9], [3.608, 8.855, 11.733], [0.491, 7.145, 7.793], [8.851, 4.67, 9.972], [7.816, 1.75, 9.736], [2.058, 3.404, 5.249], [9.74, 7.282, 8.839], [9.675, 6.097, 9.986], [7.085, 8.858, 9.73], [4.563, 2.6, 8.138], [2.296, 7.968, 11.401], [3.95, 4.375, 12.833], [7.316, 4.868, 10.434], [5.439, 8.671, 7.632], [7.159, 8.551, 11.328], [3.94, 5.146, 5.11], [1.858, 6.798, 5.52], [2.572, 4.82, 9.43], [4.308, 0.776, 5.809], [9.339, 1.798, 10.238], [0.283, 3.604, 16.804], [6.03, 9.64, 8.783], [7.02, 7.79, 5.726], [6.139, 9.586, 12.041], [4.137, 0.841, 12.06], [7.302, 1.797, 8.195], [9.827, 8.755, 9.503], [4.41, 7.724, 5.364], [0.564, 7.515, 6.196], [6.006, 5.733, 10.84], [9.622, 7.086, 5.568], [4.414, 2.258, 5.06], [2.762, 3.43, 10.216], [0.989, 8.971, 11.381], [1.221, 1.483, 8.682], [6.127, 2.892, 8.235], [3.434, 6.524, 5.846], [9.772, 0.52, 11.156], [3.928, 3.719, 7.183], [5.436, 10.142, 5.452], [4.317, 1.161, 7.401], [8.194, 6.815, 6.32], [3.628, 3.622, 5.594], [8.135, 2.38, 6.911], [2.173, 8.395, 14.788], [0.884, 2.815, 6.178], [3.536, 6.479, 7.456], [10.131, 1.456, 8.864], [1.424, 10.497, 6.258], [8.848, 4.271, 8.424], [2.868, 0.084, 5.521], [5.616, 8.594, 6.015], [9.552, 3.366, 10.736], [0.703, 9.109, 5.939], [2.086, 6.86, 12.533], [2.781, 3.723, 11.824], [4.877, 10.178, 9.783], [10.112, 3.799, 6.09], [4.093, 2.731, 9.658], [3.424, 6.197, 9.067], [1.507, 2.741, 7.694], [4.972, 6.051, 9.612], [6.587, 7.059, 11.55], [4.695, 10.012, 11.409], [2.614, 7.333, 9.909], [3.245, 6.438, 16.156], [4.381, 5.2, 18.344], [9.721, 0.089, 22.423], [7.973, 9.473, 22.136], [6.775, 3.837, 14.103], [6.221, 9.151, 23.948], [7.972, 6.75, 21.944], [7.969, 1.5, 21.937], [1.123, 9.803, 19.66], [5.846, 1.104, 14.998], [8.633, 5.964, 14.679], [4.47, 8.004, 23.525], [10.076, 8.156, 19.495], [7.602, 7.885, 18.211], [0.97, 8.005, 23.529], [0.97, 4.227, 22.139], [9.179, 2.807, 19.174], [4.47, 9.474, 22.134], [7.97, 2.751, 23.523], [4.833, 0.182, 17.952], [7.971, 4.225, 22.137], [9.785, 0.218, 20.286], [7.784, 6.709, 19.884], [2.722, 1.458, 23.892], [2.725, 6.71, 23.901], [9.663, 5.612, 20.225], [6.22, 5.338, 22.428], [9.863, 8.511, 15.621], [4.634, -0.073, 15.982], [2.79, 0.29, 20.208], [4.468, 4.226, 22.137], [6.217, 6.71, 23.896], [6.22, 1.459, 23.89], [2.769, 5.641, 20.398], [2.871, 0.422, 15.322], [4.467, 6.751, 21.941], [8.006, -0.149, 18.248], [4.468, 1.5, 21.937], [9.717, 1.457, 23.896], [0.97, 9.475, 22.136], [2.72, 0.089, 22.422], [0.967, 6.753, 21.946], [9.447, 3.246, 14.292], [1.0, 9.89, 15.447], [7.972, 8.003, 23.527], [6.165, 4.303, 17.879], [2.719, 9.151, 23.949], [0.967, 1.502, 21.939], [4.469, 2.751, 23.522], [9.722, 9.15, 23.952], [9.718, 6.708, 23.905], [1.025, 6.566, 19.866], [9.72, 5.341, 22.43], [8.117, 1.314, 19.74], [0.969, 2.753, 23.525], [6.222, 0.088, 22.421], [2.719, 5.341, 22.429], [4.431, 6.658, 19.834], [5.13, 4.899, 11.904], [2.264, 8.128, 19.664], [6.218, 0.253, 20.246], [9.622, 4.458, 18.25], [6.226, 9.289, 18.787], [4.434, 1.505, 19.587], [6.22, 3.899, 23.95], [1.133, 5.141, 18.47], [6.105, 5.533, 20.301], [4.958, 3.337, 16.379], [5.197, 8.597, 15.67], [9.72, 3.898, 23.953], [9.356, 8.764, 17.72], [2.718, 3.899, 23.952], [0.087, 2.553, 15.426], [0.783, 0.132, 13.636], [8.21, 4.285, 14.991], [9.768, 6.595, 17.281], [2.33, 1.461, 13.141], [6.137, 8.038, 20.289], [2.657, 4.187, 17.079], [6.188, 2.592, 19.086], [4.313, 2.99, 13.628], [4.862, 7.07, 16.529], [2.369, 6.725, 14.362], [4.746, 7.863, 18.146], [7.996, 3.811, 16.657], [9.954, 6.717, 15.546], [0.744, 9.73, 17.695], [5.59, 2.813, 14.848], [8.701, 8.727, 11.824], [10.298, 0.963, 15.978], [3.257, 2.616, 18.518], [6.108, 5.902, 16.45], [7.79, 5.234, 18.59], [1.718, 2.863, 14.788], [3.474, 5.352, 13.98], [0.894, 5.922, 14.954]]}, "run_times": ["melt and quench of 2 cells with the learned potential PET-MAD, 64 runs (168 atoms): 2,076 to 5,942 s each on 4 vCPUs (AMD EPYC, Intel Xeon).", "r²SCAN relaxation, 127 runs (168 atoms): 163 to 1,431 s each on 16 vCPUs (AMD EPYC, Intel Xeon).", "HSE06 single point, 4 runs (168 atoms): 518 to 877 s each on 16 vCPUs (AMD EPYC, Intel Xeon)."]}